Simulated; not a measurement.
{"formula": "Nb2Pd8In", "space_group": "C2/m", "property": "optical response and colour of a metal", "method": {"name": "r²SCAN", "program": "dft", "known_error": "In our tests on 21 metals, its reflectance near 633 nm missed the measured one by 4 percentage points in the median, but by 19 to 28 in copper, TiN and AuAl₂, and in an earlier test by 38 in VN."}, "notes": ["The spectrum is that of independent particles, without local fields or spin–orbit coupling. The free electrons' damping isn't calculated, but taken as 0.1 eV. The transitions between bands are smeared by 0.1 eV, and their lifetimes, which would smooth peaks and dips, are left out.", "A reflectance is a flat surface's at normal incidence, and the colour is that of its mirror reflection in daylight. They and ε are means over polarisations. The film is free-standing and has that mean ε, and the sunlight is AM1.5G. The sphere is far smaller than the wavelength, and a value for a range is a mean over photon energy. The dip is the lowest clear local minimum from 390 to 750 nm, and its place is only rough.", "The lowest plasmon is taken as the first energy at which ε₁ rises through zero with an ε₂ under 2, or under 5 if that zero is sharp."], "values": {"unscreened_plasma_energy_of_free_electrons_eV": 2.8, "least_unscreened_plasma_energy_over_polarisations_eV": 2.45, "polarisation_of_plasmon_and_onset": "in the direction in which the crystal conducts best", "lowest_plasmon_eV": null, "interband_onset_eV": null, "reflectance_percent": {"450 nm": 55, "550 nm": 56, "633 nm": 57, "650 nm": 57}, "permittivity_at_633_nm": {"ε1": 0.67, "ε2": 26}, "dip_in_reflectance": {"wavelength_nm": 480, "reflectance_percent": 55}, "interband_ε2": {"0.5 eV": 113, "0.75 eV": 63, "1 eV": 48, "1.25 eV": 33, "1.5 eV": 31, "2 eV": 26, "3 eV": 21, "5 eV": 7.6}, "colour_CIELAB": {"L*": 80, "a*": 1, "b*": 1, "C*": 1}, "sunlight_absorbed_by_an_opaque_piece_percent": 38, "daylight_through_a_10_nm_film_percent": 18, "width_of_hyperbolic_range_eV": 0.0, "absorption_of_a_small_sphere_in_water_um2_per_um3": {"400 to 700 nm": 11, "700 to 1350 nm": 4.3}, "mean_interband_ε2_from_800_to_2500_nm": 52}, "structure": {"cell": {"a": 14.217, "b": 3.975, "c": 6.422, "beta": 106.32}, "sites": [["Nb", "4i", 0.2799, 0, 0.3407], ["Pd", "4i", 0.0976, 0, 0.4628], ["Pd", "4i", 0.1817, 0, 0.9135], ["Pd", "4i", 0.3525, 0, 0.7944], ["Pd", "4i", 0.4558, 0, 0.2716], ["In", "2a", 0, 0, 0]], "relaxed_in": "r²SCAN", "starting_structure": "a calculated one from the Alexandria database"}, "ground_state": {"method": "r²SCAN", "program": "dft", "energy_above_hull_meV_per_atom": 88, "magnetic_order": "none"}, "notes_on_the_results": {"notes": ["The free electrons' plasma energy is 2.80 eV (3.0 along b, 2.9 along a and 2.4 perpendicular to the ab plane). The plasmon is given for light polarised in the direction in which the crystal conducts best. That polarisation's ε₁ first rises through zero at 1.86 eV, but with an ε₂ of 28 that is too damped to count as a plasmon. That polarisation has no plasmon up to 24 eV.", "For light polarised in the direction in which the crystal conducts best, the ε₂ of the transitions between bands is already over 1 at 0.3 eV, the lowest energy that is looked at, so no onset is given.", "At 633 nm, by axis, ε is −1.8 + 25i at 25° from c, −0.26 + 28i along b and 4.1 + 25i at 41° from a. Depending on the polarisation, the reflectance runs from 56 to 59%, a contrast of 3 points.", "The absorption of a small sphere of it in water has no strong, clear peak between 0.5 and 5 eV, but rises to 70 μm² per μm³ by 5 eV. The sphere's plasmon needs ε₁ near −3.5 and a small ε₂.", "From 1.30 eV to 3.05 eV, ε₁ is negative for one polarisation and positive for another, and that is the widest of several such stretches. But to count as hyperbolic it has to be larger in size than ε₂ in both, and no such range is 0.05 eV wide. Within that stretch it comes nearest at 2.37 eV, where ε is −4.0 + 24i along b and 3.5 + 21i at 27° from c."]}, "run_times": {"this_property": ["r²SCAN single point with independent-particle optics (11 atoms, 392 k-points, 196-point k-mesh for the optics, 196 bands, k·p interpolation between the k-points): 68 s on 16 vCPUs (Intel Xeon)."]}}